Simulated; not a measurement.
{"material": "amorphous SiO₂/largely crystalline HfO₂ with an oxide layer of 75% Ag and 25% Mg", "family": "dipole layers between amorphous silica and largely crystalline hafnia", "design": {"dopant": "Mg", "codopant": "Ag", "share": 75}, "added_cations_1e14_per_cm2": {"Ag": 5.44, "Mg": 1.81}, "method": "Learned potentials made this structure. NEP89 quenched the two films, and PET-MAD relaxed them, and then, with every mass set to 25 u, melted the middle of the stack at 5000 K, held it at 3200 K for 4.5 ps, cooled it to 1400 K in 9 ps and then to 100 K, and relaxed it. r²SCAN at 500 eV (PAW, Γ point, dipole correction) then relaxed it for up to 12 steps, towards 0.12 eV/Å. Atoms tagged 0 stayed where the potentials put them, and those tagged 2 moved as one body. The undoped stacks' and crystalline oxides' values were calculated beforehand in the DFT code, with the same PAW files. A threshold shift is the vacuum step of a blank, which is the same stack with a layer of HfO₂, less this stack's.", "check_against_measurements": "This method missed its check: for six elements, differences between mean shifts were 0.32 V off, where 0.25 was allowed and predicting no change gives 0.44. That supports a large change's direction, and not its size. The other quantities are unchecked. No measured shift was compared for Ag.", "limits": "There is no silicon channel, gate metal or fixed charge, and the layer was put at the interface by hand. The potentials have no explicit long-range electrostatics. PET-MAD's energies favour large dipoles more than r²SCAN's do, so it probably exaggerates differences between layers. The slab's free faces can set its gap. The melt's height is fixed by an assumed volume for each oxide, which the added thickness mostly repeats.", "note": "This is one small glass. Its step scatters from glass to glass by 0.6 to 1.2 V, depending on the layer, so only the mean of many is a prediction. A state's shares are as the DFT code divides it among the atoms, and another division would give other shares.", "zero_of_the_shifts": "The blank only adds HfO₂ to HfO₂, which should shift nothing, yet its vacuum step lies 0.26 ± 0.05 V from that of the stack with no layer, for an unknown cause. So the zero of these shifts is unsure by about that much, and those from the blank were mostly more negative than the measured ones.", "threshold_shift_of_all_cells_V": {"mean": -0.831, "standard_error": 0.078, "cells": 123, "mean_from_the_stack_with_no_layer": -0.569}, "r2SCAN": {"vacuum_step_hafnia_less_silica_eV": -1.163, "slab_gap_eV": 2.351, "highest_filled_state_shares": {"O": 0.39, "Si": 0.0, "Hf": 0.04, "Mg": 0.0, "Ag": 0.56}, "lowest_empty_state_shares": {"O": 0.46, "Si": 0.06, "Hf": 0.04, "Mg": 0.01, "Ag": 0.42}, "threshold_shift_V": 0.415, "largest_force_left_eV_per_angstrom": 0.061, "dopants": {"Ag": {"effective_coordination_number": 3.02, "oxygen_bond_angstrom": 2.289, "share_of_its_oxygens_on_Si": 0.33, "share_of_its_oxygens_on_Hf": 0.78}, "Mg": {"effective_coordination_number": 4.44, "oxygen_bond_angstrom": 2.018, "share_of_its_oxygens_on_Si": 0.11, "share_of_its_oxygens_on_Hf": 1.0}}, "Si_O_Si_bridges": 44, "oxygens_on_one_Si": 8, "O_O_bonds": 0}, "structure_from_the_learned_potentials": {"cell_angstrom": [10.5, 10.5, 28.0], "elements": "O Si Si O Si Si O O O O O O O O Si Si O Si O O Si O Si O O O O O O O O O Si Si Si Si O Si O O O O O O O O O Si Si Si O O Si O Si Si Si O O Si O Si O O O O O O O O Si O O O O Hf O Hf Hf O O Hf O O Hf O O O O O O O O O Hf O O O O Hf Hf O Hf Hf Hf O O Hf O Hf O O Hf Hf Hf O Hf O Hf Hf O Hf O O O O O O O O O O O O Hf O O Hf O O Hf Hf O O O Mg Mg Ag O O Ag Ag Ag O Ag Ag O", "tags": "0011110101001001111010101000011110000011100111111000010001011110000010012121122121112112222211121212122112222122222112121111111221211112222112121111111111111", "positions_angstrom": [[3.792, 8.636, 7.634], [7.759, 6.128, 5.901], [9.788, 1.175, 9.526], [7.574, 8.732, 10.816], [0.214, 8.664, 8.967], [2.066, 9.557, 11.164], [2.529, 9.743, 5.705], [4.056, 5.057, 9.813], [0.84, 8.974, 7.508], [9.723, 7.344, 9.03], [9.82, 1.981, 8.037], [0.315, 0.647, 6.017], [1.329, 8.472, 10.139], [5.934, 2.507, 5.611], [5.158, 8.145, 8.375], [7.3, 10.415, 11.039], [7.413, 4.419, 11.76], [3.122, 1.296, 9.075], [4.339, 3.437, 11.836], [5.305, 6.587, 7.993], [3.23, 4.004, 10.774], [7.894, 6.068, 7.512], [6.828, 5.467, 12.84], [7.062, 10.428, 5.565], [6.543, 3.184, 9.607], [6.581, 5.103, 5.453], [7.075, 1.338, 7.763], [5.059, 8.904, 5.328], [7.426, 7.683, 5.492], [5.227, 8.202, 9.992], [3.01, 8.896, 12.241], [6.06, 0.548, 10.188], [7.327, 4.517, 10.157], [0.003, 4.905, 6.04], [1.467, 10.311, 6.79], [2.9, 5.617, 5.834], [6.392, 8.9, 7.633], [5.436, 4.038, 5.918], [5.805, 4.454, 13.679], [6.176, 6.852, 12.247], [8.44, 0.952, 10.481], [0.161, 3.307, 5.887], [8.515, 2.015, 5.714], [6.859, 6.11, 9.965], [0.751, 10.284, 11.912], [0.274, 1.896, 10.621], [2.848, 2.767, 9.758], [0.639, 1.424, 12.205], [6.089, 1.687, 9.0], [7.073, 1.446, 6.144], [10.377, 5.223, 7.639], [4.625, 1.343, 8.342], [3.629, 8.592, 5.998], [8.819, 4.692, 9.555], [6.535, 8.962, 5.994], [9.963, 1.967, 6.417], [4.356, 5.309, 8.258], [2.142, 4.857, 11.638], [9.2, 5.596, 5.319], [4.425, 3.516, 13.456], [2.891, 0.17, 10.237], [6.462, 7.475, 10.767], [9.997, 10.086, 9.244], [1.372, 5.433, 5.366], [4.016, 4.548, 5.247], [2.956, 5.472, 7.46], [5.168, 4.098, 7.534], [2.117, 0.875, 7.863], [2.023, 1.902, 12.882], [3.246, 7.139, 5.426], [9.157, 5.873, 8.492], [6.943, 10.418, 12.611], [4.31, 7.462, 22.753], [8.546, 5.534, 16.577], [0.813, 10.276, 22.708], [4.276, 7.249, 16.582], [2.61, 8.641, 16.731], [0.812, 3.656, 21.218], [4.313, 8.908, 21.231], [1.173, 2.48, 15.711], [6.065, 5.071, 20.736], [1.715, 6.195, 19.079], [5.498, 6.651, 18.104], [4.249, 9.269, 19.033], [4.312, 3.656, 21.22], [7.869, 3.103, 15.128], [4.533, 2.057, 14.162], [6.064, 10.321, 20.746], [0.812, 5.022, 22.693], [7.81, 10.276, 22.708], [7.814, 5.023, 22.693], [2.563, 5.07, 20.737], [7.718, 3.99, 19.08], [9.438, 2.981, 17.126], [2.474, 9.982, 18.173], [7.81, 2.218, 22.749], [2.753, 6.904, 14.791], [7.81, 7.463, 22.752], [9.982, 1.891, 13.277], [6.061, 6.318, 22.323], [6.185, 9.601, 18.291], [4.31, 2.216, 22.751], [0.812, 8.91, 21.233], [1.816, 5.583, 13.523], [9.959, 3.025, 14.974], [2.563, 2.541, 20.936], [9.562, 7.795, 20.941], [7.812, 8.909, 21.232], [9.561, 10.322, 20.751], [5.784, 4.83, 18.687], [6.061, 7.795, 20.94], [2.562, 10.322, 20.749], [9.561, 6.317, 22.323], [9.56, 1.074, 22.332], [2.562, 6.318, 22.323], [0.42, 10.229, 17.825], [6.885, 4.971, 15.591], [0.812, 2.218, 22.748], [9.906, 8.503, 18.027], [6.062, 1.071, 22.33], [3.064, 0.928, 16.962], [1.436, 8.426, 15.008], [5.522, 6.356, 15.391], [10.339, 6.464, 18.272], [0.841, 4.204, 19.043], [6.063, 3.833, 16.972], [6.814, 0.776, 17.743], [9.561, 2.543, 20.938], [4.316, 10.274, 22.705], [8.014, 8.792, 18.839], [4.313, 5.022, 22.693], [2.909, 6.095, 17.66], [1.141, 8.312, 19.157], [5.516, 8.934, 16.524], [2.626, 1.482, 14.935], [9.563, 5.07, 20.736], [6.06, 2.542, 20.937], [7.811, 3.657, 21.219], [2.563, 7.796, 20.941], [4.239, 3.809, 19.179], [9.443, 4.639, 18.279], [2.562, 1.073, 22.331], [0.437, 7.252, 13.582], [0.812, 7.462, 22.752], [0.185, 4.795, 14.445], [9.556, 6.447, 14.971], [7.45, 2.415, 17.08], [2.487, 2.787, 18.068], [1.832, 10.259, 14.609], [7.935, 5.881, 13.925], [4.353, 0.089, 12.679], [7.269, 1.605, 13.801], [9.97, 1.446, 18.778], [3.192, 4.257, 14.17], [9.688, 8.278, 12.016], [6.183, 9.488, 14.559], [10.184, 8.088, 16.053]]}, "structure_after_r2SCAN": {"cell_angstrom": [10.5, 10.5, 28.0], "elements": "O Si Si O Si Si O O O O O O O O Si Si O Si O O Si O Si O O O O O O O O O Si Si Si Si O Si O O O O O O O O O Si Si Si O O Si O Si Si Si O O Si O Si O O O O O O O O Si O O O O Hf O Hf Hf O O Hf O O Hf O O O O O O O O O Hf O O O O Hf Hf O Hf Hf Hf O O Hf O Hf O O Hf Hf Hf O Hf O Hf Hf O Hf O O O O O O O O O O O O Hf O O Hf O O Hf Hf O O O Mg Mg Ag O O Ag Ag Ag O Ag Ag O", "tags": "0011110101001001111010101000011110000011100111111000010001011110000010012121122121112112222211121212122112222122222112121111111221211112222112121111111111111", "positions_angstrom": [[3.792, 8.636, 7.634], [7.759, 6.128, 5.901], [9.798, 1.169, 9.492], [7.582, 8.76, 10.762], [0.215, 8.658, 8.961], [2.018, 9.548, 11.161], [2.529, 9.743, 5.705], [4.098, 5.041, 9.803], [0.84, 8.974, 7.508], [9.717, 7.346, 9.028], [9.82, 1.981, 8.037], [0.315, 0.647, 6.017], [1.345, 8.457, 10.117], [5.934, 2.507, 5.611], [5.158, 8.145, 8.375], [7.331, 10.443, 10.997], [7.388, 4.47, 11.727], [3.137, 1.253, 9.076], [4.441, 3.43, 11.754], [5.305, 6.587, 7.993], [3.289, 3.951, 10.728], [7.894, 6.068, 7.512], [6.813, 5.534, 12.81], [7.062, 10.428, 5.565], [6.55, 3.198, 9.583], [6.581, 5.103, 5.453], [7.075, 1.338, 7.763], [5.059, 8.904, 5.328], [7.426, 7.683, 5.492], [5.216, 8.223, 9.984], [2.828, 8.896, 12.381], [6.068, 0.557, 10.174], [7.329, 4.537, 10.132], [0.003, 4.905, 6.04], [1.467, 10.311, 6.79], [2.9, 5.617, 5.834], [6.392, 8.9, 7.633], [5.436, 4.038, 5.918], [5.845, 4.471, 13.647], [6.137, 6.874, 12.155], [8.454, 0.983, 10.433], [0.161, 3.307, 5.887], [8.515, 2.015, 5.714], [6.908, 6.149, 9.9], [0.71, 10.3, 11.836], [0.321, 1.901, 10.522], [2.88, 2.723, 9.734], [0.683, 1.446, 12.096], [6.089, 1.703, 8.994], [7.073, 1.446, 6.144], [10.377, 5.223, 7.639], [4.625, 1.343, 8.342], [3.629, 8.592, 5.998], [8.83, 4.68, 9.542], [6.535, 8.962, 5.994], [9.963, 1.967, 6.417], [4.356, 5.309, 8.258], [2.177, 4.795, 11.537], [9.2, 5.596, 5.319], [4.543, 3.484, 13.372], [2.934, 0.103, 10.241], [6.479, 7.494, 10.71], [9.987, 10.072, 9.228], [1.372, 5.433, 5.366], [4.016, 4.548, 5.247], [2.956, 5.472, 7.46], [5.168, 4.098, 7.534], [2.117, 0.875, 7.863], [2.096, 1.933, 12.683], [3.246, 7.139, 5.426], [9.157, 5.873, 8.492], [7.034, 10.496, 12.566], [4.417, 7.422, 22.366], [8.668, 5.689, 16.395], [0.919, 10.236, 22.321], [4.422, 7.334, 16.133], [2.787, 8.693, 16.279], [0.919, 3.616, 20.831], [4.419, 8.868, 20.844], [1.264, 2.591, 15.558], [6.171, 5.031, 20.349], [1.91, 6.236, 18.735], [5.963, 6.343, 17.248], [4.381, 9.175, 18.674], [4.418, 3.616, 20.833], [8.006, 3.37, 14.908], [4.673, 1.989, 13.986], [6.171, 10.281, 20.359], [0.918, 4.982, 22.306], [7.916, 10.236, 22.32], [7.921, 4.983, 22.306], [2.669, 5.03, 20.35], [7.792, 3.946, 18.7], [9.552, 3.049, 16.886], [2.62, 9.947, 17.808], [7.916, 2.178, 22.362], [2.887, 6.876, 14.528], [7.916, 7.423, 22.364], [10.03, 1.916, 13.139], [6.168, 6.278, 21.936], [6.354, 9.728, 18.036], [4.416, 2.176, 22.364], [0.919, 8.87, 20.846], [1.907, 5.524, 13.386], [10.027, 3.087, 14.792], [2.669, 2.501, 20.548], [9.669, 7.755, 20.554], [7.918, 8.869, 20.845], [9.667, 10.282, 20.364], [5.861, 4.694, 18.301], [6.168, 7.755, 20.553], [2.668, 10.282, 20.361], [9.668, 6.277, 21.936], [9.667, 1.034, 21.945], [2.668, 6.278, 21.936], [0.573, 10.217, 17.455], [6.885, 5.298, 15.536], [0.918, 2.178, 22.36], [10.059, 8.506, 17.603], [6.168, 1.031, 21.943], [3.248, 0.948, 16.717], [1.642, 8.522, 14.488], [5.625, 6.66, 14.768], [10.581, 6.488, 17.861], [0.976, 4.255, 18.695], [6.08, 3.777, 16.57], [7.007, 0.869, 17.444], [9.667, 2.503, 20.55], [4.422, 10.234, 22.318], [8.142, 8.809, 18.469], [4.419, 4.982, 22.306], [3.291, 6.199, 17.479], [1.282, 8.326, 18.774], [5.686, 8.979, 16.299], [2.708, 1.608, 14.77], [9.669, 5.03, 20.348], [6.166, 2.502, 20.55], [7.917, 3.617, 20.831], [2.669, 7.756, 20.554], [4.308, 3.716, 18.813], [9.562, 4.715, 17.996], [2.668, 1.033, 21.944], [0.573, 7.203, 13.238], [0.918, 7.422, 22.365], [0.273, 4.845, 14.315], [9.683, 6.494, 14.732], [7.57, 2.526, 16.748], [2.45, 2.765, 17.781], [1.81, 10.442, 14.464], [8.0, 5.986, 13.789], [4.39, 0.047, 12.609], [7.349, 1.812, 13.649], [10.246, 1.479, 18.388], [3.24, 4.117, 14.085], [9.599, 8.102, 11.872], [6.389, 9.583, 14.413], [10.392, 8.167, 15.642]]}, "run_times": ["melt and quench of 2 cells with the learned potential PET-MAD, 64 runs (157 atoms): 2,581 to 6,597 s each on 4 vCPUs (AMD EPYC, Intel Xeon).", "r²SCAN relaxation, 125 runs (157 atoms): 120 to 1,118 s each on 16 vCPUs (AMD EPYC, Intel Xeon).", "HSE06 single point, 4 runs (157 atoms): 373 to 488 s each on 16 vCPUs (AMD EPYC)."]}